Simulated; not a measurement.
{"formula": "TiFe2", "space_group": "P6_3/mmc", "property": "Bader charges", "method": {"name": "r²SCAN, with Bader's analysis of the density", "program": "our DFT code", "known_error": "In our tests on over 100 crystals, our DFT code's and VASP's mean charges of an element differed by 0.01 e in the median, and by about 0.3 e at most, in perchlorates, where our DFT code's match a calculation with all the electrons."}, "notes": ["A Bader charge is not an oxidation state: in a salt it's usually smaller, and in an alloy it also counts how the atoms share the space.", "Our own script averages the atoms' charges, and gives any maximum of the density on a bond between two like atoms of a non-metal or metalloid to those atoms.", "Electrons between the atoms, as in an electride, count as an atom's unless the density has a maximum there.", "The remaining notes are on the crystal's structure and ground state.", "A real form can lie above another if it is made at high pressure or temperature. DFT can also misrank two forms, as r²SCAN puts rutile above anatase, and hcp Co above bcc.", "r²SCAN puts the magnetic metals Cr, Fe and Co too low in energy beside many of their compounds, so one that has been made can seem unstable, most of all where that element is among its competing phases.", "r²SCAN can give a metal moments that are too large, or that the real one lacks, and can choose the wrong order."], "values": {"mean_charges_e": {"Ti": 1.28, "Fe": -0.64}, "mean_basin_volumes_Å3": {"Ti": 10.9, "Fe": 14.5}}, "structure": {"cell": {"a": 4.844, "c": 7.852}, "sites": [["Ti", "4f", "1/3", "2/3", 0.0604], ["Fe", "2a", 0, 0, 0], ["Fe", "6h", 0.8311, 0.6622, 0.25]], "relaxed_in": "r²SCAN", "starting_structure": "a measured one from the Crystallography Open Database"}, "ground_state": {"method": "r²SCAN", "program": "our DFT code", "energy_above_hull_meV_per_atom": 7, "magnetic_order": "ferrimagnetic"}, "notes_on_the_results": {"notes": ["The remaining notes are on the crystal's structure and ground state.", "The crystal lies 7 meV per atom above another structure of this formula, one built by analogy in space group Fd-3m."]}, "run_times": {"this_property": ["Our DFT code, r²SCAN single point with Bader charges (12 atoms, 700 k-points, spin-polarised): 23 s on 16 vCPUs (AMD EPYC)."]}}